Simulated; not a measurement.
{"formula": "TiCl3", "space_group": "C2/m", "property": "relaxed structure and formation energy", "method": {"name": "r²SCAN+U+rVV10 (U = 1.4 eV on Ti)", "program": "dft", "known_error": "On oxides and halides with a U in our tests, it missed measured formation enthalpies by 0.03 eV per atom and volumes by 2% on average. Its competing phases and elements may have used any of our builds. Put on one zero, their energies agreed within 0.13 meV per atom in nine of ten, but about one magnetic run in fifty ended in another state."}, "notes": ["A learned potential took the relaxation's first steps, and DFT finished it. No distortion of lower symmetry was looked for, except any that an order of spins or orbitals brings, so the crystal may be unstable against one.", "The hull is built from a list of measured and predicted phases of these elements, in the same method. Most of those were relaxed by a learned potential and then loosely by DFT, which in a few left the potential's cell as it was.", "The energies of the metals with a U, and of O₂, F₂ and Cl₂, each have a shift that is fitted to measured formation enthalpies.", "A label such as Cl1 counts that element's sites, in the structure's order.", "The formation energy is relative to Ti's fitted energy and Cl₂'s fitted energy.", "Its gap is called direct or indirect in the zone of the magnetic cell, which is twice as large as the crystal's primitive cell and folds its bands.", "In our tests on five chlorides and bromides, the gap in r²SCAN with a U was up to 1.5 eV too narrow.", "r²SCAN+U+rVV10 can choose the wrong magnetic order, or give one to a crystal that really has none.", "A U can give moments to a compound with one d electron that really has none, as it does the metal SrVO₃, and VO₂, whose ions really pair.", "With a U, an order of the d orbitals can distort a crystal far more than it really does."], "caution": "Some of these results are doubtful; see the notes after them.", "structure": {"cell": {"a": 6.093, "b": 10.834, "c": 5.868, "beta": 90.01}, "sites": [["Ti", "4g", 0, 0.1607, 0], ["Cl", "4i", 0.153, 0, 0.7602], ["Cl", "8j", 0.1821, 0.3242, 0.7654]], "relaxed_in": "r²SCAN+U+rVV10 (U = 1.4 eV on Ti)", "before_relaxation": {"source": "a calculated one from the Materials Project", "space_group": "P-31m", "cell": {"a": 6.138, "c": 6.35}, "sites": [["Ti", "2c", "1/3", "2/3", 0], ["Cl", "6k", 0.357, 0, 0.2219]]}}, "values": {"formation_energy_eV_per_atom": -1.897, "energy_above_hull_meV_per_atom": 0, "band_gap_eV": 1.7, "gap_is_direct": false, "least_direct_gap_eV": 1.74, "density_g_per_cm3": 2.64, "volume_Å3_per_atom": 24.21, "magnetic_order": "antiferromagnetic", "kind_of_order_is_decided_in_this_method": true, "net_moment_μB_per_formula_unit": 0.0, "dimensions_of_bonding": 2, "is_polar": false, "nearest_neighbours_Å": {"Ti–Cl": 2.38}, "neighbours": {"Ti": "6 Cl (2 at 2.38, 2 at 2.43 and 2 at 2.50 Å) [TiCl₆ octahedron, angles 85 to 94°]", "Cl1": "2 Ti at 2.43 Å (92° apart)", "Cl2": "2 Ti at 2.38 and 2.50 Å (95° apart)"}, "shortest_distances_of_other_pairs_Å": {"Ti–Ti": 3.48}, "lowest_mixture_of_other_formulas": [{"formula": "TiCl4", "space_group": "P2/c", "share_of_atoms": 0.521, "formation_energy_eV_per_atom": -1.724, "structure_is_by_analogy": true}, {"formula": "Ti7Cl16", "space_group": "Pnnm", "share_of_atoms": 0.479, "formation_energy_eV_per_atom": -1.862, "structure_is_from": "the Materials Project"}], "energy_above_that_mixture_meV_per_atom": -107}, "measured": ["Measured on TiCl3 (hexagonal): density 2.64 g/cm³ (298 K).", "Measured on TiCl3 (phase not stated): formation enthalpy -165 kcal/mol (298 K).", "Measured on TiCl3 (phase not stated): formation enthalpy -172.3 kcal/mol (298 K, reduction equilibria).", "Measured: volume 23.39 Å³/atom (diffraction)."], "notes_on_the_results": {"notes": ["The crystal's relaxation began in space group P-31m with 8 atoms in the primitive cell, and didn't keep that symmetry.", "Through its 6 Cl, Ti shares edges with 3 Ti.", "The strongest bonds, judged by their lengths, form layers, and the shortest contact between those is Cl–Cl at 3.58 Å.", "The TiCl₄ in the mixture lies 19 meV per atom below a measured form, which is in space group P2_1/c (COD 2201249).", "Another structure of this formula, one from the Materials Project in space group P-1, lies 1 meV per atom below the crystal, which counts as a tie, and has nearly the same volume.", "Occupations of the d shells' natural orbitals, out of 1 for each spin, with U = 1.4 eV on Ti: Ti, majority 0.98, 0.28, 0.21, 0.12, 0.11 and minority 0.25, 0.21, 0.09 × 2, 0.06.", "The electrons with a U may settle in several states, and this is the lowest that a search found in this cell. The orbitals with a U have less symmetry than the starting structure, and the atoms were free to follow."]}, "run_times": {"relaxation_and_ground_state": ["r²SCAN+U+rVV10 single point, 23 runs: from 6 s (8 atoms, 32 k-points, light settings) to 44 s (8 atoms, 5×5×5 k-mesh, spin-polarised, light settings) on 4 vCPUs (AMD EPYC), summing to 5.0 min.", "r²SCAN+U+rVV10 single point, 9 runs (spin-polarised, light settings): from 9 s (16 atoms, 18 k-points) to 32 s (16 atoms, 75 k-points) on 16 vCPUs (AMD EPYC), summing to 2.1 min.", "r²SCAN+U+rVV10 search for the lowest filling of the orbitals, 3 runs (spin-polarised, light settings): from 28 s (16 atoms, 8 k-points) to 4.7 min (8 atoms, 3×3×3 k-mesh) on 4 vCPUs (AMD EPYC), summing to 7.2 min.", "r²SCAN+U+rVV10 relaxation, 8 runs (spin-polarised): from 9 s (8 atoms, 90 k-points, 2 steps) to 32 s (16 atoms, 36 k-points, 8 steps) on 16 vCPUs (AMD EPYC), summing to 2.4 min.", "r²SCAN+U+rVV10 single point with band energies, 3 runs (16 atoms, 96 k-points, spin-polarised): from 12 s (bands at 17 k-points) to 21 s (bands at 53 k-points) on 16 vCPUs (AMD EPYC), summing to 47 s.", "Together these used 2.2 vCPU-hours."]}}